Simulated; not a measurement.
{"series": "Splitting the dimer of M(NH2), in the gas", "what_changes": "the central atom, M", "about": "These values are gathered from the members' own records, and the series may have further members that aren't given here. A pair of members is compared in the methods that have both. The methods disagree on it if two put it in opposite orders, each by more than any stated margin, and it's otherwise too close to tell if one is within that margin. Signs are counted likewise. A percentage is null where the mean size is within the margin. Agreement between methods doesn't show that they're right.", "quantities": [{"quantity": "the reaction's enthalpy at 298 K, in kJ/mol", "methods_and_checks": ["Single points, in Gaussian bases, on PBE0-D3(BJ) structures, with shared vibrational and spin–orbit terms. CCSD(T) is in a triple-zeta basis, with MP2's correction to quadruple zeta. A member may never have been made. The check that follows covers only the members that are marked as within it. On 20 measured enthalpies of splitting dimers (halides of Li, Na, K, Al, Ga, In, Sn and Fe, and Al2Me6), ωB97M-V is off by a mean of 5 kJ/mol (3.1%), and passes the marks that were set beforehand."], "members": [{"member": "Li(NH2)", "note": "The dimer is bridged by 2 NH2.", "ωB97M-V": 253.5, "PBE0-D3(BJ)": 259.1, "r²SCAN-D4": 252.1, "ωB97M(2)": 254.6, "CCSD(T)": 254.2}, {"member": "Cu(NH2)", "note": "The dimer is bridged by 2 NH2.", "ωB97M-V": 240.2, "PBE0-D3(BJ)": 234.1, "r²SCAN-D4": 239.1, "ωB97M(2)": 261.6, "CCSD(T)": 257.6}, {"member": "Ag(NH2)", "note": "The dimer is bridged by 2 NH2.", "ωB97M-V": 197.7, "PBE0-D3(BJ)": 180.2, "r²SCAN-D4": 179.6, "ωB97M(2)": 200.2, "CCSD(T)": 189.8}, {"member": "Ga(NH2)", "note": "The dimer is bridged by 2 NH2.", "ωB97M-V": 78.2, "PBE0-D3(BJ)": 86.8, "r²SCAN-D4": 91.6, "ωB97M(2)": 81.1, "CCSD(T)": 82.6}, {"member": "In(NH2)", "note": "The dimer is bridged by 2 NH2.", "ωB97M-V": 116.3, "PBE0-D3(BJ)": 119.0, "r²SCAN-D4": 125.9, "ωB97M(2)": 118.7, "CCSD(T)": 118.8}], "agreement": {"margin": 4.0, "all methods": {"on_each_member's_sign": {"agree": 5, "disagree": 0}, "on_each_pair's_order": {"agree": 9, "disagree": 1}}, "PBE0-D3(BJ) against ωB97M-V": {"on_each_member's_sign": {"agree": 5, "disagree": 0}, "on_each_pair's_order": {"agree": 10, "disagree": 0}, "mean_difference": -1.34, "mean_absolute_difference_as_percent_of_the_mean_size": 4.6, "mean_absolute_difference_in_changes_between_members_as_percent_of_their_mean_size": 13.5}, "r²SCAN-D4 against ωB97M-V": {"on_each_member's_sign": {"agree": 5, "disagree": 0}, "on_each_pair's_order": {"agree": 10, "disagree": 0}, "mean_difference": 0.48, "mean_absolute_difference_as_percent_of_the_mean_size": 4.9, "mean_absolute_difference_in_changes_between_members_as_percent_of_their_mean_size": 15.6}, "ωB97M(2) against ωB97M-V": {"on_each_member's_sign": {"agree": 5, "disagree": 0}, "on_each_pair's_order": {"agree": 9, "disagree": 1}, "mean_difference": 6.06, "mean_absolute_difference_as_percent_of_the_mean_size": 3.4, "mean_absolute_difference_in_changes_between_members_as_percent_of_their_mean_size": 8.7}, "CCSD(T) against ωB97M-V": {"on_each_member's_sign": {"agree": 5, "disagree": 0}, "on_each_pair's_order": {"agree": 9, "disagree": 0, "too_close_to_tell": 1}, "mean_difference": 3.42, "mean_absolute_difference_as_percent_of_the_mean_size": 3.7, "mean_absolute_difference_in_changes_between_members_as_percent_of_their_mean_size": 11.4}}}]}